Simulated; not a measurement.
{"formula": "HfSeS", "space_group": "P3m1", "property": "effective masses", "method": {"name": "r²SCAN+rVV10 without spin–orbit coupling or phonons, as the bare bands' conductivity masses, averaged over each edge's carriers at 300 K", "program": "The DFT code and BoltzTraP2 26.3.1", "known_error": "In our tests against HSE06 with spin–orbit coupling, r²SCAN's mean masses were 8% off for the electrons of 12 semiconductors and 13% off for the holes of nine, which were mostly too light."}, "notes": ["A carrier's mass is the harmonic mean over directions.", "The distance to the next band is the least at one k-point, among the states within 0.1 eV of the edge.", "Spin–orbit coupling splits a degenerate valence top, and can make the holes' density-of-states mass lighter.", "The remaining notes are on the crystal's structure and ground state.", "With spin–orbit coupling a gap in r²SCAN+rVV10 is usually too narrow, so it needn't be nearer the real one than the gap without."], "caution": "The crystal's structure or ground state is in some doubt; see the notes after the results.", "structure": {"cell": {"a": 3.69, "c": 6.051}, "sites": [["Hf", "1a", 0, 0, 0], ["Se", "1b", "1/3", "2/3", 0.2655], ["S", "1c", "2/3", "1/3", 0.7708]], "relaxed_in": "r²SCAN+rVV10", "starting_structure": "a calculated one from the Materials Project"}, "values": {"electron_mass_mₑ": 0.6, "electron_masses_by_direction_mₑ": {"in the ab plane": 0.44, "along c": 2.2}, "electron_density_of_states_mass_mₑ": 2.1, "effective_density_of_conduction_states_at_300_K_per_cm3": 7.5e+19, "conduction_bottom_at": "L", "distance_to_the_next_conduction_band_eV": 2.6, "hole_mass_mₑ": 0.41, "hole_masses_by_direction_mₑ": {"in the ab plane": 0.29, "along c": 2.5}, "hole_density_of_states_mass_mₑ": 1.1, "effective_density_of_valence_states_at_300_K_per_cm3": 2.8e+19, "valence_top_at": "Γ", "distance_to_the_next_valence_band_eV": 0.0}, "ground_state": {"method": "r²SCAN+rVV10", "program": "dft", "energy_above_hull_meV_per_atom": 2, "magnetic_order": "none"}, "notes_on_the_results": {"notes": ["Two bands meet at the valence top.", "The remaining notes are on the crystal's structure and ground state.", "At its size, the gap in r²SCAN+rVV10 is typically 20 to 40% too narrow, by our tests, and can be under half the real one."]}, "run_times": {"this_property": ["r²SCAN+rVV10 single point with band energies, 5 runs (3 atoms, 144 k-points): from 8 s (bands at 94 k-points) to 13 s (bands at 320 k-points) on 4 vCPUs (AMD EPYC), summing to 52 s.", "BoltzTraP2, band interpolation and Boltzmann transport (3 atoms, 4 bands, 582 irreducible k-points): 10 s on 4 vCPUs (AMD EPYC).", "Together these used 4.1 vCPU-minutes."]}}